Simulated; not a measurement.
{"formula": "Y2W2Si2C", "space_group": "C2/m", "property": "plasma frequency and Fermi velocity", "method": {"name": "r²SCAN", "program": "The DFT code and BoltzTraP2 26.3.1", "known_error": "In our tests on 28 metals, its plasma frequencies missed the measured ones by 13% in the median and were mostly too high, most of all in the magnets Fe and FeSn, at 1.7 and 2.6 times the measured."}, "notes": ["BoltzTraP2 interpolated the bands from 3600 irreducible k-points. The sums over the Fermi surface are at 300 K, without spin–orbit coupling. The plasma frequency is Drude's, unscreened. All electrons are taken to have one mean free path λ, which isn't calculated. Correlations that make electrons heavier are left out."], "structure": {"cell": {"a": 11.043, "b": 3.838, "c": 7.117, "beta": 125.39}, "sites": [["Y", "4i", 0.4247, 0, 0.7028], ["W", "4i", 0.2074, 0, 0.0833], ["Si", "4i", 0.1321, 0, 0.6632], ["C", "2a", 0, 0, 0]], "relaxed_in": "r²SCAN", "starting_structure": "a calculated one from the Open Quantum Materials Database"}, "values": {"plasma_frequency_eV": 2.59, "rms_fermi_velocity_1e5_m_per_s": 4.11, "resistivity_times_mean_free_path_1e-16_ohm_m2": 33.7, "lowest_plasma_frequency_eV": 2.38, "highest_plasma_frequency_eV": 2.75, "resistivity_times_mean_free_path_along_best_axis_1e-16_ohm_m2": 29.4, "resistivity_times_mean_free_path_along_worst_axis_1e-16_ohm_m2": 40.0}, "ground_state": {"method": "r²SCAN", "program": "dft", "energy_above_hull_meV_per_atom": 0, "magnetic_order": "none"}, "notes_on_the_results": {"notes": ["The plasma frequency is 2.75 eV at 13° from the normal to the bc plane, 2.63 at 13° from c and 2.38 along b, with a root mean square of 2.59. On their own k-mesh, these sums have 0.27 states per eV and atom at the Fermi level.", "The resistivity times λ is 29.4 × 10⁻¹⁶ Ω m² at 15° from the normal to the bc plane, 33.3 at 15° from c and 40.0 along b, with a harmonic mean of 33.7."]}, "run_times": {"this_property": ["r²SCAN single point with band energies, 8 runs (7 atoms, 360 k-points): from 10 s (bands at 320 k-points) to 20 s (bands at 1,800 k-points) on 16 vCPUs (AMD EPYC), summing to 1.9 min.", "BoltzTraP2, band interpolation and Boltzmann transport, 3 runs (7 atoms, 3 bands): from 4 s (180 irreducible k-points) to 8 s (1,224 irreducible k-points) on 4 vCPUs (AMD EPYC), summing to 17 s.", "BoltzTraP2, band interpolation and Boltzmann transport (7 atoms, 3 bands, 3,600 irreducible k-points): 26 s on 32 vCPUs (Intel Xeon).", "Together these used 45 vCPU-minutes."]}}